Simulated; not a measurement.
{"material": "amorphous SiO₂/largely crystalline HfO₂ with an oxide layer of 50% In and 50% Zr", "family": "dipole layers between amorphous silica and largely crystalline hafnia", "design": {"dopant": "Zr", "codopant": "In", "share": 50}, "added_cations_1e14_per_cm2": {"In": 3.63, "Zr": 3.63}, "method": "Learned potentials made this structure. NEP89 quenched the two films, and PET-MAD relaxed them, and then, with every mass set to 25 u, melted the middle of the stack at 5000 K, held it at 3200 K for 4.5 ps, cooled it to 1400 K in 9 ps and then to 100 K, and relaxed it. r²SCAN at 500 eV (PAW, Γ point, dipole correction) then relaxed it for up to 12 steps, towards 0.12 eV/Å. Atoms tagged 0 stayed where the potentials put them, and those tagged 2 moved as one body. The undoped stacks' and crystalline oxides' values were calculated beforehand in the DFT code, with the same PAW files. A threshold shift is the vacuum step of a blank, which is the same stack with a layer of HfO₂, less this stack's.", "check_against_measurements": "This method missed its check: for six elements, differences between mean shifts were 0.32 V off, where 0.25 was allowed and predicting no change gives 0.44. That supports a large change's direction, and not its size. The other quantities are unchecked. No measured shift was compared for In. No measured shift was compared for Zr.", "limits": "There is no silicon channel, gate metal or fixed charge, and the layer was put at the interface by hand. The potentials have no explicit long-range electrostatics. PET-MAD's energies favour large dipoles more than r²SCAN's do, so it probably exaggerates differences between layers. The slab's free faces can set its gap. The melt's height is fixed by an assumed volume for each oxide, which the added thickness mostly repeats.", "note": "This is one small glass. Its step scatters from glass to glass by 0.6 to 1.2 V, depending on the layer, so only the mean of many is a prediction. A state's shares are as the DFT code divides it among the atoms, and another division would give other shares.", "zero_of_the_shifts": "The blank only adds HfO₂ to HfO₂, which should shift nothing, yet its vacuum step lies 0.26 ± 0.05 V from that of the stack with no layer, for an unknown cause. So the zero of these shifts is unsure by about that much, and those from the blank were mostly more negative than the measured ones. This layer's mean shift is negative from the blank and positive from the stack with no layer, so the calculation doesn't show which way it moves a threshold.", "threshold_shift_of_all_cells_V": {"mean": -0.121, "standard_error": 0.066, "cells": 128, "mean_from_the_stack_with_no_layer": 0.144}, "r2SCAN": {"vacuum_step_hafnia_less_silica_eV": -1.825, "slab_gap_eV": 3.742, "highest_filled_state_shares": {"Si": 0.04, "O": 0.95, "Hf": 0.0, "In": 0.01, "Zr": 0.0}, "lowest_empty_state_shares": {"Si": 0.04, "O": 0.54, "Hf": 0.05, "In": 0.3, "Zr": 0.06}, "threshold_shift_V": 0.558, "largest_force_left_eV_per_angstrom": 0.057, "dopants": {"In": {"effective_coordination_number": 4.48, "oxygen_bond_angstrom": 2.109, "share_of_its_oxygens_on_Si": 0.5, "share_of_its_oxygens_on_Hf": 0.5}, "Zr": {"effective_coordination_number": 5.03, "oxygen_bond_angstrom": 2.058, "share_of_its_oxygens_on_Si": 0.39, "share_of_its_oxygens_on_Hf": 0.56}}, "Si_O_Si_bridges": 41, "oxygens_on_one_Si": 14, "O_O_bonds": 0}, "structure_from_the_learned_potentials": {"cell_angstrom": [10.5, 10.5, 29.0], "elements": "Si O Si O O O O O O Si O O Si O O O Si O O O Si O O O Si O O O O O Si O Si Si Si Si Si Si O O O O O Si Si O O O Si O O Si O Si Si O O Si O Si O O O O Si O O O O O Si O O O O Hf O O O O Hf O O Hf O Hf Hf O O O O O Hf O Hf O Hf O Hf Hf Hf O Hf O Hf O Hf O Hf O O Hf O O Hf O Hf O O O O O O Hf Hf Hf Hf O O O O Hf O O O O O O O O O Hf O O O In O O Zr In O O O In Zr O O O In O Zr O O O Zr O", "tags": "1101011001111011100000001111101011110001110010010010100110011011100100011222211212221212111121121112121222112221121122111211122112222222111122121111111111111111111111", "positions_angstrom": [[0.346, 2.968, 15.012], [0.414, 2.009, 16.382], [9.562, 9.841, 6.433], [9.704, 7.954, 9.557], [8.583, 8.67, 5.825], [9.906, 3.24, 11.328], [1.9, 1.585, 11.306], [3.155, 3.699, 7.988], [9.185, 4.072, 5.728], [3.23, 5.057, 11.41], [3.551, 10.408, 10.174], [9.434, 10.111, 10.973], [8.112, 7.537, 9.456], [2.905, 9.26, 7.721], [2.963, 8.028, 10.205], [6.741, 3.217, 10.565], [2.651, 9.373, 9.33], [1.441, 1.63, 7.424], [7.373, 2.01, 5.908], [2.531, 6.176, 7.438], [7.741, 3.559, 6.359], [5.068, 5.57, 7.718], [2.299, 7.861, 5.497], [6.284, 1.317, 8.179], [3.496, 1.207, 11.147], [1.131, 3.182, 9.607], [8.033, 5.969, 9.665], [4.607, 4.39, 11.96], [7.574, 10.027, 12.762], [8.574, 0.166, 7.45], [7.871, 9.071, 14.036], [7.752, 3.458, 8.015], [2.494, 7.924, 11.778], [6.117, 1.772, 9.756], [6.17, 3.946, 11.987], [7.824, 9.938, 11.181], [7.122, 0.737, 6.923], [2.515, 6.272, 5.82], [0.587, 4.054, 7.443], [0.897, 8.328, 11.698], [4.582, 2.076, 10.215], [3.461, 5.404, 9.862], [2.121, 0.061, 5.52], [1.067, 1.28, 5.855], [7.244, 6.172, 13.601], [4.037, 5.784, 5.343], [10.129, 0.573, 5.52], [1.098, 9.774, 9.534], [3.575, 5.255, 8.272], [0.416, 9.106, 6.945], [6.281, 3.022, 13.32], [7.108, 8.424, 6.524], [5.73, 6.601, 13.968], [5.492, 5.781, 6.157], [1.964, 9.177, 6.395], [4.079, 1.225, 12.647], [6.39, 9.229, 14.805], [1.657, 3.068, 8.16], [7.347, 8.009, 8.083], [1.005, 2.957, 11.183], [7.388, 8.484, 10.597], [6.373, 9.893, 6.364], [2.833, 6.391, 12.217], [2.014, 4.083, 11.803], [0.024, 9.02, 10.468], [0.985, 2.749, 5.146], [1.237, 5.369, 5.272], [6.947, 0.636, 10.542], [6.233, 7.219, 5.891], [6.572, 4.59, 5.831], [0.334, 4.105, 5.843], [3.323, 8.687, 12.955], [9.319, 6.795, 18.43], [2.318, 8.09, 22.034], [0.555, 3.156, 23.849], [4.067, 6.976, 22.321], [5.812, 5.569, 21.835], [7.496, 1.523, 20.144], [4.083, 1.342, 20.259], [7.571, 0.349, 23.786], [5.79, 0.229, 19.7], [4.063, 3.16, 23.847], [0.561, 0.347, 23.792], [4.06, 1.725, 22.322], [0.553, 9.474, 19.933], [0.567, 6.973, 22.327], [9.274, 5.309, 19.76], [7.559, 3.159, 23.845], [4.684, 4.194, 18.793], [9.142, 9.527, 14.882], [2.112, 9.377, 17.934], [9.225, 1.571, 18.248], [9.309, 4.309, 23.422], [8.105, 7.541, 13.483], [5.744, 5.607, 19.701], [2.305, 0.313, 21.837], [9.314, 0.081, 19.73], [0.447, 6.966, 16.499], [7.529, 2.779, 18.334], [2.309, 4.308, 23.422], [2.398, 0.167, 19.634], [5.811, 2.84, 22.027], [0.606, 8.066, 18.404], [4.059, 5.6, 23.788], [0.557, 1.722, 22.32], [4.073, 8.408, 23.849], [7.523, 8.01, 18.36], [0.654, 6.738, 20.126], [5.812, 4.31, 23.416], [7.566, 8.409, 23.847], [5.817, 8.093, 22.025], [3.903, 8.265, 17.735], [7.462, 4.266, 19.658], [9.31, 5.569, 21.841], [2.236, 5.465, 19.71], [5.642, 7.08, 18.3], [9.32, 9.561, 23.418], [9.32, 8.091, 22.034], [2.111, 4.209, 18.003], [2.432, 1.692, 18.22], [7.845, 7.252, 16.51], [0.572, 8.406, 23.854], [4.551, 1.714, 15.807], [3.898, 2.916, 17.47], [0.59, 2.778, 18.442], [7.562, 1.725, 22.316], [5.82, 9.558, 23.417], [7.53, 6.748, 20.148], [4.125, 9.438, 19.461], [5.814, 0.316, 21.835], [7.558, 5.601, 23.794], [7.567, 6.976, 22.321], [4.063, 0.349, 23.79], [2.308, 2.837, 22.037], [9.315, 0.316, 21.831], [2.303, 5.564, 21.839], [7.617, 9.478, 19.877], [3.568, 7.033, 15.881], [3.984, 6.425, 20.29], [4.202, 9.416, 16.072], [0.561, 5.598, 23.799], [2.318, 9.558, 23.422], [5.742, 1.634, 18.101], [9.309, 2.843, 22.029], [0.393, 4.543, 15.464], [3.484, 2.469, 14.146], [7.549, 1.261, 15.929], [3.404, 3.932, 15.747], [9.248, 5.894, 16.424], [9.483, 0.4, 16.306], [2.415, 6.86, 18.241], [6.184, 9.586, 17.847], [6.954, 3.775, 16.709], [2.121, 5.578, 16.215], [5.81, 0.218, 16.238], [0.506, 4.191, 19.961], [9.424, 4.204, 17.907], [8.05, 5.198, 14.67], [8.68, 4.066, 9.775], [1.454, 2.502, 13.968], [7.498, 3.118, 14.909], [9.439, 9.401, 17.898], [9.352, 2.659, 14.46], [7.136, 5.237, 12.239], [4.51, 8.089, 14.472], [0.586, 1.504, 20.079]]}, "structure_after_r2SCAN": {"cell_angstrom": [10.5, 10.5, 29.0], "elements": "Si O Si O O O O O O Si O O Si O O O Si O O O Si O O O Si O O O O O Si O Si Si Si Si Si Si O O O O O Si Si O O O Si O O Si O Si Si O O Si O Si O O O O Si O O O O O Si O O O O Hf O O O O Hf O O Hf O Hf Hf O O O O O Hf O Hf O Hf O Hf Hf Hf O Hf O Hf O Hf O Hf O O Hf O O Hf O Hf O O O O O O Hf Hf Hf Hf O O O O Hf O O O O O O O O O Hf O O O In O O Zr In O O O In Zr O O O In O Zr O O O Zr O", "tags": "1101011001111011100000001111101011110001110010010010100110011011100100011222211212221212111121121112121222112221121122111211122112222222111122121111111111111111111111", "positions_angstrom": [[-0.056, 2.565, 14.849], [0.044, 1.604, 16.214], [9.562, 9.841, 6.433], [9.641, 7.88, 9.526], [8.583, 8.67, 5.825], [9.824, 3.1, 11.268], [1.821, 1.492, 11.197], [3.155, 3.699, 7.988], [9.185, 4.072, 5.728], [3.101, 4.958, 11.386], [3.499, 10.261, 10.164], [9.309, 10.003, 10.993], [8.059, 7.45, 9.438], [2.905, 9.26, 7.721], [2.811, 7.914, 10.162], [6.653, 3.068, 10.481], [2.557, 9.284, 9.312], [1.441, 1.63, 7.424], [7.373, 2.01, 5.908], [2.531, 6.176, 7.438], [7.741, 3.559, 6.359], [5.068, 5.57, 7.718], [2.299, 7.861, 5.497], [6.284, 1.317, 8.179], [3.404, 1.076, 11.085], [1.144, 3.239, 9.614], [7.979, 5.886, 9.634], [4.465, 4.239, 11.848], [7.376, 9.814, 12.752], [8.574, 0.166, 7.45], [7.552, 8.75, 13.956], [7.752, 3.458, 8.015], [2.35, 7.82, 11.732], [6.039, 1.648, 9.746], [5.997, 3.747, 11.866], [7.699, 9.795, 11.181], [7.122, 0.737, 6.923], [2.515, 6.272, 5.82], [0.587, 4.054, 7.443], [0.763, 8.223, 11.679], [4.495, 1.946, 10.18], [3.344, 5.378, 9.858], [2.121, 0.061, 5.52], [1.067, 1.28, 5.855], [6.97, 5.86, 13.528], [4.037, 5.784, 5.343], [10.129, 0.573, 5.52], [1.012, 9.715, 9.538], [3.575, 5.255, 8.272], [0.416, 9.106, 6.945], [6.054, 2.767, 13.15], [7.108, 8.424, 6.524], [5.441, 6.218, 13.893], [5.492, 5.781, 6.157], [1.964, 9.177, 6.395], [3.931, 1.041, 12.598], [6.048, 8.883, 14.67], [1.657, 3.068, 8.16], [7.347, 8.009, 8.083], [0.925, 2.865, 11.156], [7.302, 8.342, 10.591], [6.373, 9.893, 6.364], [2.733, 6.3, 12.22], [1.903, 3.98, 11.871], [-0.079, 8.949, 10.452], [0.985, 2.749, 5.146], [1.237, 5.369, 5.272], [6.816, 0.483, 10.538], [6.233, 7.219, 5.891], [6.572, 4.59, 5.831], [0.334, 4.105, 5.843], [3.167, 8.603, 12.897], [8.899, 6.309, 18.317], [1.892, 7.539, 21.886], [0.129, 2.606, 23.702], [3.641, 6.426, 22.173], [5.386, 5.019, 21.687], [7.088, 1.011, 19.975], [3.66, 0.824, 20.115], [7.145, -0.201, 23.638], [5.388, -0.261, 19.558], [3.637, 2.61, 23.7], [0.135, -0.203, 23.644], [3.634, 1.175, 22.175], [0.136, 8.956, 19.821], [0.141, 6.423, 22.18], [8.838, 4.79, 19.61], [7.132, 2.608, 23.697], [4.178, 3.738, 18.703], [8.823, 9.118, 14.839], [1.693, 8.865, 17.813], [8.842, 1.09, 18.115], [8.883, 3.758, 23.275], [7.796, 7.237, 13.396], [5.314, 5.128, 19.554], [1.879, -0.238, 21.69], [8.896, -0.431, 19.598], [0.03, 6.54, 16.374], [7.11, 2.28, 18.145], [1.882, 3.758, 23.275], [1.985, -0.345, 19.493], [5.384, 2.29, 21.88], [0.176, 7.571, 18.289], [3.633, 5.049, 23.641], [0.13, 1.172, 22.173], [3.647, 7.858, 23.701], [7.115, 7.546, 18.232], [0.253, 6.212, 19.977], [5.386, 3.759, 23.269], [7.14, 7.858, 23.699], [5.391, 7.542, 21.878], [3.456, 7.74, 17.601], [7.018, 3.758, 19.477], [8.884, 5.018, 21.694], [1.831, 4.939, 19.564], [5.224, 6.636, 18.166], [8.894, 9.011, 23.27], [8.894, 7.54, 21.886], [1.67, 3.703, 17.848], [2.01, 1.185, 18.086], [7.444, 6.817, 16.385], [0.145, 7.855, 23.707], [4.118, 1.273, 15.69], [3.46, 2.445, 17.36], [0.182, 2.286, 18.315], [7.136, 1.174, 22.169], [5.393, 9.008, 23.27], [7.106, 6.221, 20.003], [3.742, 8.95, 19.275], [5.388, -0.234, 21.687], [7.132, 5.051, 23.647], [7.14, 6.425, 22.174], [3.637, -0.201, 23.643], [1.882, 2.286, 21.89], [8.889, -0.235, 21.683], [1.877, 5.014, 21.691], [7.223, 8.947, 19.811], [3.137, 6.61, 15.708], [3.555, 5.957, 20.14], [3.895, 8.935, 16.02], [0.135, 5.047, 23.652], [1.892, 9.008, 23.275], [5.284, 1.202, 17.976], [8.883, 2.293, 21.881], [-0.014, 4.132, 15.323], [3.079, 2.144, 14.045], [7.177, 0.904, 15.902], [3.02, 3.527, 15.648], [8.86, 5.457, 16.311], [9.115, -0.002, 16.22], [1.994, 6.325, 18.077], [5.932, 9.216, 17.727], [6.515, 3.384, 16.595], [1.707, 5.146, 16.068], [5.426, -0.181, 16.13], [0.084, 3.676, 19.83], [9.016, 3.719, 17.761], [7.717, 4.818, 14.57], [8.628, 3.989, 9.776], [1.055, 2.154, 13.78], [7.125, 2.744, 14.802], [9.029, 8.917, 17.793], [8.951, 2.255, 14.312], [6.969, 5.019, 12.121], [4.185, 7.681, 14.366], [0.173, 0.983, 19.943]]}, "run_times": ["melt and quench of 2 cells with the learned potential PET-MAD, 64 runs (166 atoms): 2,356 to 4,833 s each on 4 vCPUs (AMD EPYC, Intel Xeon).", "r²SCAN relaxation, 128 runs (166 atoms): 92 to 1,070 s each on 16 vCPUs (AMD EPYC, Intel Xeon).", "HSE06 single point, 4 runs (166 atoms): 469 to 972 s each on 16 vCPUs (AMD EPYC, Intel Xeon)."]}